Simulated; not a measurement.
{"formula": "Mn3Nb(PO4)6", "space_group": "R3", "property": "relaxed structure and formation energy", "method": {"name": "r²SCAN+U (U = 1.7 eV on Mn)", "program": "dft", "known_error": "On oxides and halides with a U in our tests, it missed measured formation enthalpies by 0.03 eV per atom and volumes by 1% on average. Its competing phases and elements may have used any of our builds. Put on one zero, their energies agreed within 0.13 meV per atom in nine of ten, but about one magnetic run in fifty ended in another state."}, "notes": ["A learned potential took the relaxation's first steps, and DFT finished it. No distortion of lower symmetry was looked for, except any that an order of spins or orbitals brings, so the crystal may be unstable against one.", "The hull is built from a list of measured and predicted phases of these elements, in the same method. Most of those were relaxed by a learned potential and then loosely by DFT, which in a few left the potential's cell as it was.", "The energies of the metals with a U, and of O₂, F₂ and Cl₂, each have a shift that is fitted to measured formation enthalpies.", "The states at the Fermi level are averaged over about 0.1 eV.", "A label such as Mn1 counts that element's sites, in the structure's order.", "The formation energy is relative to Mn's fitted energy, bcc Nb, black P (measured enthalpies usually start from red P or else from white P, which lies higher) and O₂'s fitted energy.", "r²SCAN+U can choose the wrong magnetic order, or give one to a crystal that really has none."], "caution": "Some of these results are doubtful; see the notes after them.", "values": {"formation_energy_eV_per_atom": -2.27, "energy_above_hull_meV_per_atom": 44, "band_gap_eV": 0.0, "states_at_fermi_level_per_eV_per_atom": 0.36, "unenhanced_sommerfeld_coefficient_mJ_per_K2_per_mol_of_atoms": 0.85, "density_g_per_cm3": 3.25, "volume_Å3_per_atom": 12.42, "magnetic_order": "ferrimagnetic", "kind_of_order_is_decided_in_this_method": false, "net_moment_μB_per_formula_unit": 2.0, "dimensions_of_bonding": 3, "is_polar": true, "nearest_neighbours_Å": {"P–O": 1.52, "Mn–O": 1.86, "Nb–O": 1.94}, "neighbours": {"Mn1, Mn2 and Mn3": "6 O at 1.86 to 1.91 Å [MnO₆ octahedron, angles 85 to 98°]", "Nb": "6 O (3 at 1.94 and 3 at 1.96 Å) [NbO₆ octahedron, angles 86 to 94°]", "P1 and P2": "4 O at 1.52 to 1.54 Å", "O1, O2, O3, O4, O7 and O8": "1 P at 1.52 to 1.54 Å and 1 Mn at 1.86 to 1.91 Å (P–O–Mn 138 to 153°)", "O5 and O6": "1 P at 1.54 Å and 1 Nb at 1.94 to 1.96 Å (P–O–Nb 143 to 157°)"}, "lowest_mixture_of_other_formulas": [{"formula": "MnP2O7", "space_group": "P-1", "share_of_atoms": 0.392, "formation_energy_eV_per_atom": -2.249, "structure_is_from": "the Materials Project"}, {"formula": "MnNb3(PO4)6", "space_group": "P1", "share_of_atoms": 0.333, "formation_energy_eV_per_atom": -2.644, "structure_is_from": "the Materials Project"}, {"formula": "MnPO4", "space_group": "P2_1/c", "share_of_atoms": 0.235, "formation_energy_eV_per_atom": -2.34, "structure_is_by_analogy": true}, {"formula": "O2", "share_of_atoms": 0.039}], "energy_above_that_mixture_meV_per_atom": 44}, "structure": {"cell": {"a": 8.211, "c": 21.699}, "sites": [["Mn", "3a", 0, 0, 0], ["Mn", "3a", 0, 0, 0.2115], ["Mn", "3a", 0, 0, 0.5069], ["Nb", "3a", 0, 0, 0.7205], ["P", "9b", 0.0046, 0.2909, 0.606], ["P", "9b", 0.0137, 0.7289, 0.1104], ["O", "9b", 0.018, 0.821, 0.0489], ["O", "9b", 0.0247, 0.1905, 0.9461], ["O", "9b", 0.0784, 0.2177, 0.2606], ["O", "9b", 0.0825, 0.218, 0.5551], ["O", "9b", 0.1432, 0.4722, 0.3334], ["O", "9b", 0.1497, 0.6887, 0.4374], ["O", "9b", 0.1946, 0.7383, 0.829], ["O", "9b", 0.2107, 0.763, 0.1231]], "relaxed_in": "r²SCAN+U (U = 1.7 eV on Mn)", "before_relaxation": {"source": "a calculated one from the Alexandria database", "space_group": "R3", "cell": {"a": 8.361, "c": 22.058}, "sites": [["Mn", "3a", 0, 0, 0], ["Mn", "3a", 0, 0, 0.2107], ["Mn", "3a", 0, 0, 0.5065], ["Nb", "3a", 0, 0, 0.7193], ["P", "9b", 0.0035, 0.2908, 0.6056], ["P", "9b", 0.013, 0.7294, 0.1096], ["O", "9b", 0.0219, 0.822, 0.0484], ["O", "9b", 0.0236, 0.1916, 0.9455], ["O", "9b", 0.0768, 0.2175, 0.2608], ["O", "9b", 0.0807, 0.2199, 0.5546], ["O", "9b", 0.1445, 0.4718, 0.3321], ["O", "9b", 0.1463, 0.6822, 0.4358], ["O", "9b", 0.1934, 0.7383, 0.8281], ["O", "9b", 0.2066, 0.7597, 0.1219]]}}, "notes_on_the_results": {"notes": ["Through its 6 O, each Mn shares corners with 6 P. Through its 6 O, Nb shares corners with 6 P. Through its 4 O, each P shares corners with 3 Mn and 1 Nb.", "No other structure of this formula was found to lie lower.", "The magnetic order is undecided, since the lowest states are too close to rank with confidence.", "Occupations of the d shells' natural orbitals, out of 1 for each spin, with U = 1.7 eV on Mn: Mn1, majority 0.99 × 3, 0.44 × 2 and minority 0.29 × 2, 0.14 × 2, 0.13; Mn2, majority 0.99 × 3, 0.44 × 2 and minority 0.31 × 2, 0.14, 0.13 × 2; Mn3, majority 0.99 × 3, 0.47 × 2 and minority 0.29 × 2, 0.13, 0.11 × 2.", "The electrons with a U may settle in several states, and this is the lowest that a search found in this cell.", "Its Fermi level lies less than 0.1 eV below a gap of about 1.8 eV, with 1 hole between them for every 34 atoms. A functional without exact exchange, or a high symmetry, can spread out a carrier that the real crystal traps.", "The crystal comes out as a metal with its U, which suits insulators: a U favours moments, and an order of charges or orbitals that would open a gap can be missed."]}, "run_times": {"relaxation_and_ground_state": ["The learned potential PET-OMat, first guess at the structure, which DFT may not use (34 atoms): 14 s on 4 vCPUs (Intel Xeon).", "r²SCAN+U single point, 37 runs (spin-polarised): from 16 s (34 atoms, 4×4×4 k-mesh, light settings) to 2.8 min (68 atoms, 32 k-points, light settings) on 16 vCPUs (AMD EPYC), summing to 35 min.", "r²SCAN+U single point, 6 runs (34 atoms, 16 k-points, spin-polarised, light settings): 18 to 50 s each on 4 vCPUs (AMD EPYC), summing to 3.8 min.", "r²SCAN+U search for the lowest filling of the orbitals, 2 runs (34 atoms, 9 k-points, spin-polarised, light settings): 37 s to 2.9 min each on 4 vCPUs (AMD EPYC).", "r²SCAN+U relaxation, 7 runs (spin-polarised): from 67 s (34 atoms, 98 k-points, 6 steps) to 5.6 min (34 atoms, 120 k-points, 10 steps) on 16 vCPUs (AMD EPYC), summing to 22 min.", "r²SCAN+U single point (34 atoms, 4×4×4 k-mesh, light settings): 42 s on 16 vCPUs (AMD EPYC).", "r²SCAN+U single point with band energies, 2 runs (34 atoms, 6×6×6 k-mesh, spin-polarised): 86 s (bands at 90 k-points) and 95 s (bands at 37 k-points) on 16 vCPUs (AMD EPYC).", "Together these used 17 vCPU-hours."]}}